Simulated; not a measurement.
{"formula": "AgMnI4", "space_group": "I-4", "property": "relaxed structure and formation energy", "method": {"name": "r²SCAN+U+rVV10 (U = 1.7 eV on Mn)", "program": "dft", "known_error": "On oxides and halides with a U in our tests, it missed measured formation enthalpies by 0.03 eV per atom and volumes by 2% on average. Its competing phases and elements may have used any of our builds. Put on one zero, their energies agreed within 0.13 meV per atom in nine of ten, but about one magnetic run in fifty ended in another state."}, "notes": ["A learned potential took the relaxation's first steps, and DFT finished it. No distortion of lower symmetry was looked for, except any that an order of spins or orbitals brings, so the crystal may be unstable against one.", "The values with spin–orbit coupling rest on a further run, with no atom moved and the spins started along c. All the others leave it out.", "The hull is built from a list of measured and predicted phases of these elements, in the same method. Most of those were relaxed by a learned potential and then loosely by DFT, which in a few left the potential's cell as it was.", "The energies of the metals with a U, and of O₂, F₂ and Cl₂, each have a shift that is fitted to measured formation enthalpies.", "The states at the Fermi level are averaged over about 0.1 eV.", "The formation energy is relative to fcc Ag, Mn's fitted energy and solid I₂.", "Our list of phases has no other structure of this formula, so none was compared.", "r²SCAN+U+rVV10 can choose the wrong magnetic order, or give one to a crystal that really has none."], "caution": "Some of these results are doubtful; see the notes after them.", "structure": {"cell": {"a": 6.144, "c": 11.591}, "sites": [["Ag", "2a", 0, 0, 0], ["Mn", "2c", 0, 0.5, 0.25], ["I", "8g", 0.2401, 0.2179, 0.3729]], "relaxed_in": "r²SCAN+U+rVV10 (U = 1.7 eV on Mn)", "before_relaxation": {"source": "a calculated one from the Alexandria database", "space_group": "I-4", "cell": {"a": 6.512, "c": 11.651}, "sites": [["Ag", "2a", 0, 0, 0], ["Mn", "2c", 0, 0.5, 0.25], ["I", "8g", 0.2289, 0.2515, 0.3707]]}}, "values": {"formation_energy_eV_per_atom": -0.409, "energy_above_hull_meV_per_atom": 104, "band_gap_eV": 0.0, "states_at_fermi_level_per_eV_per_atom": 0.68, "unenhanced_sommerfeld_coefficient_mJ_per_K2_per_mol_of_atoms": 1.61, "density_g_per_cm3": 5.09, "volume_Å3_per_atom": 36.46, "magnetic_order": "ferromagnetic", "kind_of_order_is_decided_in_this_method": true, "net_moment_μB_per_formula_unit": 4.0, "formation_energy_with_spin_orbit_eV_per_atom": -0.411, "band_gap_with_spin_orbit_eV": 0.0, "states_at_fermi_level_with_spin_orbit_per_eV_per_atom": 0.73, "dimensions_of_bonding": 3, "is_polar": false, "nearest_neighbours_Å": {"Mn–I": 2.68, "Ag–I": 2.78}, "neighbours": {"Ag": "4 I at 2.78 Å [AgI₄ tetrahedron, angles 106 to 116°]", "Mn": "4 I at 2.68 Å [MnI₄ tetrahedron, angles 106 to 116°]", "I": "1 Mn at 2.68 Å and 1 Ag at 2.78 Å (Mn–I–Ag 101°)"}, "lowest_mixture_of_other_formulas": [{"formula": "MnI2", "space_group": "P-3m1", "share_of_atoms": 0.5, "formation_energy_eV_per_atom": -0.848, "structure_is_from": "the Materials Project"}, {"formula": "AgI", "space_group": "P6_3mc", "share_of_atoms": 0.333, "formation_energy_eV_per_atom": -0.269, "structure_is_from": "the Materials Project"}, {"formula": "I2", "share_of_atoms": 0.167}], "energy_above_that_mixture_meV_per_atom": 104}, "notes_on_the_results": {"notes": ["Through its 4 I, Ag shares corners with 4 Mn. Through its 4 I, Mn shares corners with 4 Ag.", "The Mn ions lie on a symmetry axis and, by a rough count from the net moment, may have their d level partly filled. Uniform strains that split it led to no clearly lower state, but no run started from a Jahn–Teller distortion that alternates from ion to ion. So r²SCAN+U+rVV10 could have missed a gap that needs such a distortion, or an order of the orbitals or charges.", "Occupations of the d shells' natural orbitals, out of 1 for each spin, with U = 1.7 eV on Mn: Mn, majority 1.00 × 2, 0.99 × 2, 0.98 and minority 0.10, 0.08 × 2, 0.04 × 2.", "The electrons with a U may settle in several states, and this is the lowest that a search found in this cell.", "The crystal comes out as a metal with its U, which suits insulators: a U favours moments, and an order of charges or orbitals that would open a gap can be missed."]}, "run_times": {"relaxation_and_ground_state": ["The learned potential PET-OMat, first guess at the structure, which DFT may not use (6 atoms): 10 s on 4 vCPUs (Intel Xeon).", "r²SCAN+U+rVV10 single point, 13 runs (6 atoms, spin-polarised): from 5 s (3×3×3 k-mesh, light settings) to 43 s (256 k-points, light settings) on 4 vCPUs, summing to 3.8 min.", "r²SCAN+U+rVV10 single point, 6 runs (spin-polarised, light settings): from 14 s (12 atoms, 64 k-points) to 2.7 min (24 atoms, 64 k-points) on 16 vCPUs (Intel Xeon), summing to 5.1 min.", "r²SCAN+U+rVV10 search for the lowest filling of the orbitals, 2 runs (6 atoms, 16 k-points, spin-polarised, light settings): 14 to 22 s each on 4 vCPUs.", "r²SCAN+U+rVV10 relaxation, 6 runs (spin-polarised): from 13 s (6 atoms, 200 k-points, 2 steps) to 5.8 min (24 atoms, 128 k-points, 5 steps) on 16 vCPUs (Intel Xeon), summing to 12 min.", "r²SCAN+U+rVV10 single point with band energies, 2 runs (6 atoms, 8×8×8 k-mesh, spin-polarised): 20 s (bands at 25 k-points) and 48 s (bands at 162 k-points) on 16 vCPUs (Intel Xeon).", "r²SCAN+U+rVV10 single point with density of states (6 atoms, 5×5×5 k-mesh, 10×10×10 k-mesh for the density of states, spin-polarised): 24 s on 16 vCPUs (Intel Xeon).", "r²SCAN+U+rVV10+SOC single point with density of states (6 atoms, 5×5×5 k-mesh, 10×10×10 k-mesh for the density of states): 65 s on 16 vCPUs (Intel Xeon).", "Together these used 5.5 vCPU-hours."]}}